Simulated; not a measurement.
{"formula": "Na2ZnB6O11", "space_group": "C2/c", "property": "electronic permittivity and Born charges", "method": {"name": "HSE06 perturbation theory, with the ions held, on the structure from r²SCAN", "program": "dft", "known_error": "In our tests of HSE06 on 19 crystals without moments, the electronic permittivity was typically 2% from the measured one, and at worst 35% too low."}, "notes": ["The indices and the reflectance, at normal incidence, hold well below the gap and above the vibrations, and the polarisability is by Clausius and Mossotti's relation. A single permittivity is a mean over directions, and the single index and the reflectance follow from the mean electronic permittivity. The principal indices are listed lowest first, and the birefringence is their spread.", "Tensors have x along a and y in the plane of a and b, and a Born tensor is that of the atom at its site's listed position, with a row for each direction of the field. An element's sites are numbered in the structure's order.", "The structure's stability wasn't tested in HSE06.", "The remaining notes are on the crystal's structure and ground state.", "The gap in r²SCAN is typically 20 to 30% too narrow, by our tests."], "values": {"electronic_permittivity": 2.43, "refractive_index": 1.56, "principal_refractive_indices": [1.518, 1.557, 1.603], "birefringence": 0.085, "reflectance_below_the_gap": 0.048, "electronic_polarisability_Å3_per_formula_unit": 16.2, "electronic_permittivity_tensor": [[2.32, 0, -0.05], [0, 2.42, 0], [-0.05, 0, 2.56]], "born_charges_e": [{"site": "Na", "mean": 1.14, "tensor": [[1.11, -0.06, -0.01], [-0.05, 1.18, 0.02], [0.01, 0.01, 1.13]]}, {"site": "Zn", "mean": 1.98, "tensor": [[1.63, 0, -0.14], [0, 1.99, 0], [-0.3, 0, 2.31]]}, {"site": "B1", "mean": 1.97, "tensor": [[1.26, 0.67, -0.09], [0.67, 1.67, -0.04], [0.16, 0.4, 2.99]]}, {"site": "B2", "mean": 2.48, "tensor": [[2.49, -0.42, 0.02], [-0.19, 2.43, -0.46], [-0.27, -0.11, 2.52]]}, {"site": "B3", "mean": 2.11, "tensor": [[1.72, -0.97, -0.28], [-1.04, 2.26, -0.24], [-0.07, -0.43, 2.34]]}, {"site": "O1", "mean": -1.73, "tensor": [[-2.52, 0, 0.23], [0, -1.56, 0], [0.49, 0, -1.1]]}, {"site": "O2", "mean": -1.57, "tensor": [[-1.05, -0.08, -0.05], [-0.1, -1.22, 0.07], [-0.13, -0.18, -2.45]]}, {"site": "O3", "mean": -1.57, "tensor": [[-1.02, -0.12, 0.36], [-0.18, -1.26, 0.14], [0.33, 0.04, -2.42]]}, {"site": "O4", "mean": -1.48, "tensor": [[-1.1, -0.54, -0.14], [-0.55, -1.55, -0.54], [-0.25, -0.63, -1.77]]}, {"site": "O5", "mean": -1.64, "tensor": [[-1.38, 0.78, -0.2], [0.78, -2.08, 0.61], [-0.2, 0.6, -1.47]]}, {"site": "O6", "mean": -1.57, "tensor": [[-1.58, -0.43, 0.34], [-0.6, -1.65, 0.29], [0.33, 0.18, -1.47]]}]}, "structure": {"cell": {"a": 10.679, "b": 7.397, "c": 11.443, "beta": 111.96}, "sites": [["Na", "8f", 0.1441, 0.0874, 0.0352], ["Zn", "4e", 0, 0.3663, 0.25], ["B", "8f", 0.0931, 0.2981, 0.5118], ["B", "8f", 0.1188, 0.2937, 0.7361], ["B", "8f", 0.2356, 0.476, 0.1517], ["O", "4e", 0, 0.6274, 0.25], ["O", "8f", 0.022, 0.2351, 0.3962], ["O", "8f", 0.084, 0.2078, 0.6131], ["O", "8f", 0.1772, 0.4493, 0.5315], ["O", "8f", 0.1863, 0.1711, 0.8413], ["O", "8f", 0.2095, 0.453, 0.7496]], "relaxed_in": "r²SCAN", "starting_structure": "a calculated one from the Materials Project"}, "ground_state": {"method": "r²SCAN", "program": "dft", "energy_above_hull_meV_per_atom": 8, "magnetic_order": "none"}, "notes_on_the_results": {"notes": ["The remaining notes are on the crystal's structure and ground state.", "The crystal's relaxation began in space group Cc with 40 atoms in the primitive cell, and ended within 0.03 Å of the higher symmetry of space group C2/c."]}, "run_times": {"this_property": ["HSE06 single point (40 atoms, 9 k-points): 14 s on 16 vCPUs (AMD EPYC).", "HSE06 DFPT permittivity and Born charges with their ground state (40 atoms, 9 k-points, further k-points of its own for the field's response): 5.3 min on 16 vCPUs (Intel Xeon).", "Together these used 88 vCPU-minutes."]}}